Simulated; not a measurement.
{"formula": "Ba4Mg3Ag2", "space_group": "C2/m", "property": "plasma frequency and Fermi velocity", "method": {"name": "r²SCAN", "program": "The DFT code and BoltzTraP2 26.3.1", "known_error": "In our tests on 28 metals, its plasma frequencies missed the measured ones by 13% in the median and were mostly too high, most of all in the magnets Fe and FeSn, at 1.7 and 2.6 times the measured."}, "notes": ["BoltzTraP2 interpolated the bands from 1334 irreducible k-points. The sums over the Fermi surface are at 300 K, without spin–orbit coupling. The plasma frequency is Drude's, unscreened. All electrons are taken to have one mean free path λ, which isn't calculated. Correlations that make electrons heavier are left out.", "These are the figures of the magnetic order that is given, and can change much with that order."], "caution": "The crystal's structure or ground state is in some doubt; see the notes after the results.", "structure": {"cell": {"a": 18.726, "b": 4.546, "c": 8.577, "beta": 110.91}, "sites": [["Ba", "4i", 0.2295, 0, 0.1917], ["Ba", "4i", 0.423, 0, 0.6245], ["Mg", "2a", 0, 0, 0], ["Mg", "4i", 0.0936, 0, 0.7516], ["Ag", "4i", 0.4087, 0, 0.0468]], "relaxed_in": "r²SCAN", "starting_structure": "a calculated one from the Alexandria database"}, "values": {"plasma_frequency_eV": 2.16, "rms_fermi_velocity_1e5_m_per_s": 2.88, "resistivity_times_mean_free_path_1e-16_ohm_m2": 34.8, "lowest_plasma_frequency_eV": 1.67, "highest_plasma_frequency_eV": 2.7, "resistivity_times_mean_free_path_along_best_axis_1e-16_ohm_m2": 24.7, "resistivity_times_mean_free_path_along_worst_axis_1e-16_ohm_m2": 49.1, "spin_polarisation_of_current_percent": 2}, "ground_state": {"method": "r²SCAN", "program": "dft", "energy_above_hull_meV_per_atom": 41, "magnetic_order": "ferrimagnetic", "kind_of_order_is_decided_in_this_method": false}, "notes_on_the_results": {"notes": ["The plasma frequency is 2.70 eV along b, 1.97 at 16° from the normal to the ab plane and 1.67 at 16° from a, with a root mean square of 2.16.", "The resistivity times λ is 24.7 × 10⁻¹⁶ Ω m² along b, 39.2 at 2° from the normal to the ab plane and 49.1 at 2° from a, with a harmonic mean of 34.8.", "The mean plasma frequency is 1.54 eV for the majority spin and 1.51 eV for the minority spin, which add in squares. In these sums the two spins have 0.43 and 0.39 states per eV and atom, with root-mean-square velocities of 2.84 and 2.92 × 10⁵ m/s. With one relaxation time, the current's spin polarisation is 2%, in favour of the majority spin.", "The remaining notes are on the crystal's structure and ground state.", "The magnetic order is undecided, since a rougher run with opposed spins, which are slight within the atomic spheres, ended near or below parallel spins and wasn't followed up. DFT often gives a metal weak moments that the real one lacks, so this one's may not be real."]}, "run_times": {"this_property": ["r²SCAN single point with band energies, 8 runs (9 atoms, 288 k-points, spin-polarised): from 85 s (bands at 468 k-points) to 2.7 min (bands at 667 k-points) on 16 vCPUs (AMD EPYC), summing to 17 min.", "BoltzTraP2, band interpolation and Boltzmann transport, 4 runs (9 atoms, 13 bands): from 3 s (69 irreducible k-points) to 7 s (1,334 irreducible k-points) on 4 vCPUs (AMD EPYC), summing to 17 s.", "Together these used 4.4 vCPU-hours."]}}